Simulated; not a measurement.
{"formula": "Ba2TiO4", "space_group": "P2_1/c", "property": "point defect", "of": {"defect": "interstitial Ba"}, "method": {"name": "HSE06 supercell at one k-point, with the atoms relaxed from where r²SCAN left them after a search in PBEsol, and corrected for its size, with r²SCAN's changes of energy in a larger supercell of 112 atoms", "program": "VASP 6.6.1, with our DFT code for the band gap and the permittivities, and pydefect 0.10.1 for the correction", "known_error": "This sort of defect wasn't checked systematically, but donors' levels deeper than 0.1 eV were 0.3 eV from measured ones on average, and anion vacancies' 0.5 eV; those tests had no larger supercell and no relaxation in the hybrid."}, "notes": ["Charges from +2 to 0 were calculated, in a supercell of 56 atoms whose images lie 9.8 Å apart. There, at one mean-value k-point, away from Γ, VASP relaxed 39 defect structures with PBEsol, and then, with r²SCAN, the best at each charge that the defect held. A relaxation stops, often at its first step in the second functional, once it is predicted to gain under 4 meV more in the first or 8 meV in the second, and that gain is counted. One that runs out of steps may have up to 50 meV left. The size correction (after Kumagai and Oba) uses a static permittivity of 13.0 to 16.5 by axis.", "Only its likeliest places were calculated, so a lower one may have been missed. Only the nearest neighbours are listed, so longer bonds may be left out.", "In such a compound of Ti, HSE06's gap may be too wide as well as too narrow, and the levels' depths err with it.", "The remaining notes are on the crystal's structure and ground state.", "In a wide-gap oxide of Ti, V, Nb, Ta, Mo or W, the gap in r²SCAN is typically 0 to 15% below the measured edge of absorption, by our tests."], "caution": "Some of these results are doubtful; see the notes after them.", "structure": {"cell": {"a": 6.148, "b": 7.682, "c": 11.873, "beta": 117.45}, "sites": [["Ba", "4e", 0.0251, -0.0011, 0.3007], ["Ba", "4e", 0.3069, 0.1594, 0.0743], ["Ti", "4e", 0.3434, 0.72, 0.0828], ["O", "4e", 0.1424, 0.6755, 0.6375], ["O", "4e", 0.2591, 0.6813, 0.4281], ["O", "4e", 0.2791, 0.0091, 0.5655], ["O", "4e", 0.3336, 0.2397, 0.8116]], "relaxed_in": "r²SCAN", "starting_structure": "a measured one from the Crystallography Open Database"}, "values": {"host_band_gap_eV": 5.76, "stable_charges": [2, 1, 0], "further_charges_may_be_stable": true, "transition_levels": [{"charges": "+2/+1", "above_valence_band_eV": 4.69, "below_conduction_band_eV": 1.07}, {"charges": "+1/0", "above_valence_band_eV": 5.02, "below_conduction_band_eV": 0.75}], "capture_of_a_carrier": {"charge_before": 1, "captures": "hole", "zero_phonon_line_eV": 4.69, "relaxation_energy_eV": 1.1, "mean_phonon_energy_meV": 65, "huang_rhys_factor": 16.8, "classical_barrier_to_nonradiative_capture_eV": 2.92, "emission_peak_if_radiative_eV": 3.59, "emission_width_at_300_K_eV": 0.68}}, "ground_state": {"method": "r²SCAN", "program": "our DFT code", "energy_above_hull_meV_per_atom": 0, "magnetic_order": "none"}, "notes_on_the_results": {"notes": ["VASP then relaxed the perfect cell and four of the defect's structures in HSE06, on the same lattice. The perfect cell's atoms moved by up to 0.03 Å, which gained 0.06 eV, and the defect's structures were given the same moves beforehand. The valence-band top is the perfect cell's highest level, moved by r²SCAN's step from its k-point to the true top. The gap of 5.76 eV is HSE06's by our DFT code on r²SCAN's structure, plus the 0.03 eV by which relaxing widened it at the cell's k-point.", "With r²SCAN, VASP also relaxed the states that are stable or nearly so in a larger supercell, of 112 atoms whose images lie 13.1 Å apart, and corrected them likewise. That changed their energies by −0.20 eV at +2, −0.13 eV at +1 and −0.07 eV at 0. HSE06 wasn't run in that cell, and its energies at those charges are given the same changes. A still larger cell might move a level by up to as much again, either way.", "As the Fermi level rises through the gap, the defect's charge goes from +2 to +1, then 0. (+2/+1) lies 4.69 eV above the valence-band top and 1.07 eV below the conduction-band bottom. (+1/0) lies 5.02 eV above the valence-band top and 0.75 eV below the conduction-band bottom. No negative state was found to be stable in the gap.", "Counting from the valence-band top, the study from r²SCAN's energies, in HSE06's gap of 5.73 eV on r²SCAN's structure, has (+2/+1) at 4.20 eV; (+1/0) unsettled at 5.30 eV. That study's energy at a charge of +1 isn't plain r²SCAN's, whose self-interaction tends to spread a carrier. The trapped electron's energy is taken from its orbital, as calculated in the same structure without that carrier.", "At a charge of +2, it has 6 O at 2.43 to 2.73 Å, and 2 Ba atoms have moved 0.7 to 0.8 Å away from it. At a charge of +1, with one unpaired electron and 74% of the atoms' spin on one Ti, it has 6 O at 2.45 to 2.75 Å, and 2 Ba atoms have moved 0.7 to 0.8 Å away from it. At a charge of 0, it has 6 O at 2.51 to 2.89 Å, 1 Ti at 2.94 Å and 1 Ba at 2.95 Å, and one Ba atom has moved 0.9 Å away from it.", "The defect's own relaxation in HSE06 gained 0.04 eV at +2, 0.09 eV at +1 and 0.04 eV at 0. With self-interaction taken out, the study in r²SCAN traps an electron 1.53 eV from the conduction-band bottom, at a charge of +1. Methods can differ by half an eV or more on such a carrier, even on one structure.", "At a charge of +1 the defect can capture a hole from the valence-band top, which frees 4.69 eV. The atoms then move, by 3.0 amu^½ Å in mass-weighted distance, and give 1.10 eV to phonons, so the emission peaks at 3.59 eV. Of that relaxation, 0.23 eV is the correction for the cell's size, mostly for the ions' polarisation beyond it. The motion and its forces are only those within the cell. By the forces that set off that motion, the phonons' mean energy is 65 meV, and so the Huang–Rhys factor is 17. That makes the band 0.63 eV wide at half its height in the cold, and 0.68 eV at 300 K. The two states' parabolas cross 2.9 eV up, which is the classical barrier to capture without light. Any error in HSE06's gap passes into these energies. Stiff modes rule the phonons' mean energy, so the Huang–Rhys factor is a lower bound. In our one test, HSE06 put the emission of C in GaN 0.6 eV too low.", "At a charge of +2 and 0 at least one starting structure didn't settle, or rearranged the whole cell, and is left out. No run was made at a negative charge, since the search stops where PBEsol shows no level of the defect's own for more electrons, so such a state isn't ruled out.", "In r²SCAN another spin lay about as low at a charge of 0. The hybrid wasn't run with that spin, so such a charge may be more stable than it seems here."]}, "run_times": {"this_property": ["Our DFT code, r²SCAN single point (28 atoms, 24 k-points): 14 s on 4 vCPUs (AMD EPYC).", "Our DFT code, HSE06 single point with band energies (28 atoms, 12 k-points, bands at 7 k-points): 4.8 min on 16 vCPUs (AMD EPYC).", "Our DFT code, r²SCAN single point with band energies (28 atoms, 40 k-points, bands at 4 k-points): 10 s on 16 vCPUs (AMD EPYC).", "Our DFT code, r²SCAN DFPT Γ-point phonons, permittivity and Born charges with their ground state (28 atoms, 24 k-points, further k-points of its own for the field's response): 1.8 min on 16 vCPUs (AMD EPYC).", "pydefect, finite-size charge corrections, 39 runs: 2 to 4 s each on 4 vCPUs, summing to 90 s.", "Its runs, timed or not, include those on the perfect crystal, and the semilocal search for the defect's structures."]}}